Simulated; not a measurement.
{"formula": "Cu2ZnSiTe2Se2", "space_group": "Fmm2", "property": "dielectric response", "method": {"name": "r²SCAN perturbation theory, at 0 K", "program": "dft"}, "notes": ["In our tests on crystals that have gaps under 1.5 eV and no Pb or Bi, the electronic permittivity was up to 40% off.", "Our six compounds of Cu had electronic permittivities 15 to 38% too high.", "The indices and the reflectance, at normal incidence, hold well below the gap and above the vibrations, and the polarisability is by Clausius and Mossotti's relation. A single permittivity is a mean over directions, and the single index and the reflectance follow from the mean electronic permittivity. The principal indices are listed lowest first, and the birefringence is their spread.", "Tensors have x along a and y in the plane of a and b, and a Born tensor is that of the atom at its site's listed position, with a row for each direction of the field.", "The listed frequencies are harmonic, at Γ and transverse, with each degenerate set given once. Stability away from Γ wasn't calculated.", "The static permittivity is for a cell that keeps its shape, so it leaves out any part from a piezoelectric strain.", "The values leave out spin–orbit coupling.", "The remaining notes are on the crystal's structure and ground state.", "r²SCAN puts Cu's and Ag's filled d levels too high, so such a compound's gap is typically 0.6 to 1.1 eV too narrow, and can close."], "caution": "Some of these results are doubtful; see the notes after them.", "structure": {"cell": {"a": 8.094, "b": 8.215, "c": 11.456}, "sites": [["Cu", "8b", 0.25, 0.25, 0], ["Zn", "4a", 0, 0, 0.2297], ["Si", "4a", 0, 0, 0.7298], ["Te", "8c", 0, 0.2421, 0.8653], ["Se", "8d", 0.2351, 0, 0.6103]], "relaxed_in": "r²SCAN", "starting_structure": "a calculated one from the Open Quantum Materials Database"}, "values": {"static_permittivity": 12.3, "electronic_permittivity": 9.94, "ionic_permittivity": 2.37, "refractive_index": 3.15, "principal_refractive_indices": [3.092, 3.157, 3.209], "birefringence": 0.117, "reflectance_below_the_gap": 0.269, "electronic_polarisability_Å3_per_formula_unit": 34.0, "static_permittivity_tensor": [[13.3, 0, 0], [0, 12.1, 0], [0, 0, 11.5]], "electronic_permittivity_tensor": [[9.56, 0, 0], [0, 9.97, 0], [0, 0, 10.3]], "born_charges_e": [{"site": "Cu", "mean": 0.83, "tensor": [[0.8, 0.19, 0], [-0.14, 0.9, 0], [0, 0, 0.8]]}, {"site": "Zn", "mean": 2.23, "tensor": [[2.65, 0, 0], [0, 2.43, 0], [0, 0, 1.6]]}, {"site": "Si", "mean": 2.48, "tensor": [[2.69, 0, 0], [0, 2.37, 0], [0, 0, 2.4]]}, {"site": "Te", "mean": -1.3, "tensor": [[-0.6, 0, 0], [0, -2.01, 0.05], [0, -0.13, -1.3]]}, {"site": "Se", "mean": -1.88, "tensor": [[-2.87, 0, 0.17], [0, -1.29, 0], [0.24, 0, -1.5]]}], "infrared_active_frequencies_cm-1": [57, 60, 90, 91, 97, 145, 150, 157, 158, 176, 180, 180, 181, 191, 194, 342, 346, 372], "permittivity_that_each_adds": [0.06, 0.06, 0.01, 0.02, 0.1, 0.64, 0.1, 0.1, 0.01, 0.01, 0.02, 0.17, 0.29, 0.1, 0.07, 0.27, 0.17, 0.17], "other_optical_frequencies_cm-1": [72, 157, 200], "highest_polar_longitudinal_frequency_cm-1": 381}, "ground_state": {"method": "r²SCAN", "program": "dft", "energy_above_hull_meV_per_atom": 48, "magnetic_order": "none"}, "notes_on_the_results": {"notes": ["The k-mesh may be coarse for the vibrations. It wasn't refined further, since a small error in their forces would change the static permittivity by under 4%.", "The least direct gap is only 0.45 eV in r²SCAN, whose gaps are usually too narrow, so the electronic permittivity and the figures that grow with it may be too large. In our tests r²SCAN's ε∞ was 7% above measurement in GaAs, but 29% in Cu₂O, whose band edge has d states.", "Of the 2.37 that the ions add to the mean permittivity, 0.64 comes from the vibration at 145 cm⁻¹ (kinetic energy 43% Zn, 28% Cu and 27% Se), 0.29 from that at 181 cm⁻¹ (52% Zn and 40% Te) and 0.27 from that at 342 cm⁻¹ (83% Si and 16% Se). The lowest vibration that adds 0.1 or more is at 97 cm⁻¹ (50% Cu and 39% Se), and adds 0.10. The polar vibrations' mean frequency, weighted by what each adds and taken over inverse squares, is 157 cm⁻¹. That leaves out those under 60 cm⁻¹, which together add only 0.06.", "The lowest optical vibration's kinetic energy is 35% Zn, 25% Se, 19% Cu and 18% Te, and the highest one's 86% Si."], "on_the_method": {"known_error": "In our tests against measurements, in r²SCAN, electronic permittivities over 5, in transition metals' compounds, were typically 16% too high (12 crystals), and static ones under 20 in those compounds were 13% off (10, mostly measured at room temperature)."}}, "run_times": {"this_property": ["r²SCAN DFPT Γ-point phonons, permittivity and Born charges with their ground state (8 atoms, 200 k-points, further k-points of its own for the field's response): 2.0 min on 16 vCPUs (AMD EPYC)."]}}